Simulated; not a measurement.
{"formula": "Mg5ZnO6", "space_group": "C2/m", "property": "surface energy and band edges", "of": {"face": "(1 3 1)", "termination": "Mg5ZnO6, with Mg5ZnO6 at 2.11 Å beneath it as cut"}, "method": {"name": "r²SCAN on a slab, with HSE06 for the band edges that are marked so", "program": "dft", "known_error": "In our tests on ten faces, ionisation energies were on average 0.4 eV off in HSE06 and 0.8 in r²SCAN, and up to 1.1 and 1.7 too low (MgO), and seven faces' affinities 0.3 and 0.4 eV off on average, and up to 0.9 and 1.2; the surface energy is untested."}, "notes": ["The band edges are the crystal's own, and leave out the face's states in the gap.", "The cut breaks 18.8 Mg–O (2.09 to 2.11 Å) and 3.8 Zn–O (2.13 Å) bonds per nm², for the two new faces together.", "The slab is bare and stoichiometric. A learned potential (PET-OMat) chose its cut and starting positions, from which r²SCAN relaxed it, with its middle held. A reconstruction may have been missed.", "The remaining notes are on the crystal's structure and ground state.", "The gap in r²SCAN is typically 20 to 30% too narrow, by our tests."], "caution": "Some of these results are doubtful; see the notes after them.", "structure": {"cell": {"a": 5.164, "b": 8.94, "c": 5.163, "beta": 109.51}, "sites": [["Mg", "2a", 0, 0, 0], ["Mg", "4g", 0, 0.3346, 0], ["Mg", "4h", 0, 0.1669, 0.5], ["Zn", "2d", 0, 0.5, 0.5], ["O", "4i", 0.2467, 0, 0.7535], ["O", "8j", 0.2472, 0.1687, 0.2479]], "relaxed_in": "r²SCAN", "starting_structure": "a calculated one from the Alexandria database", "slab": {"atoms": 96, "thickness_A": 16.9, "surface_cell": {"a": 6.66, "b": 8.43, "gamma": 71.6}}}, "values": {"surface_energy_J_per_m2": 1.05, "ionisation_energy_eV": 5.16, "electron_affinity_eV": 0.7, "ionisation_energy_hse06_eV": 5.91, "electron_affinity_hse06_eV": 0.41, "gap_at_face_eV": 3.7, "empty_surface_states_below_conduction_bottom_eV": 0.76, "tensile_surface_stress_averaged_over_directions_N_per_m": 3.6, "outer_atoms_move_out_from_slab_middle_A": {"O": 0.02, "Mg": -0.02, "Zn": -0.03}}, "ground_state": {"method": "r²SCAN", "program": "dft", "energy_above_hull_meV_per_atom": 15, "magnetic_order": "none"}, "notes_on_the_results": {"notes": ["The lowest of the face's empty states lies only 1.46 eV under the vacuum level, and so may reach well outside the face."]}, "run_times": {"this_property": ["The learned potential PET-OMat, first guess at the structure, which DFT may not use (12 atoms): 11 s on 4 vCPUs (AMD EPYC).", "The learned potential PET-OMat, screening and relaxations of candidate slabs, 3 runs (at most 128 atoms): from 34 s (1 face) to 5.7 min (17 faces) on 16 vCPUs, summing to 6.9 min.", "r²SCAN relaxation in a fixed cell, 2 runs (60 atoms, 6 k-points, cell with vacuum, 4 steps): 3 s each on one H100 GPU.", "r²SCAN relaxation in a fixed cell, 4 runs (cell with vacuum): from 16 s (48 atoms, 12 k-points, 5 steps) to 34 s (72 atoms, 12 k-points, 4 steps) on 16 vCPUs (AMD EPYC), summing to 1.9 min.", "r²SCAN single point, 5 runs: from 4 s (12 atoms, 144 k-points) to 47 s (60 atoms, 12 k-points, cell with vacuum) on 4 vCPUs, summing to 2.0 min.", "r²SCAN single point, 7 runs (cell with vacuum): from 9 s (60 atoms, 6 k-points) to 38 s (96 atoms, 12 k-points) on 16 vCPUs (AMD EPYC), summing to 2.3 min.", "r²SCAN single point with band energies, 3 runs (12 k-points, cell with vacuum): from 57 s (96 atoms, bands at 20 k-points) to 68 s (96 atoms, bands at 22 k-points) on 16 vCPUs (AMD EPYC), summing to 3.0 min.", "r²SCAN single point with band energies, 2 runs (12 atoms, bands at 1 k-point): 7 s (60 k-points) and 7 s (4×4×4 k-mesh) on 4 vCPUs (AMD EPYC).", "HSE06 single point with band energies (12 atoms, 60 k-points, bands at 2 k-points): 8 s on 16 vCPUs (AMD EPYC).", "HSE06 single point, 3 runs (cell with vacuum): from 5.6 min (48 atoms, 6 k-points) to 10 min (60 atoms, 4 k-points) on 16 vCPUs (AMD EPYC), summing to 26 min.", "Together these used 11 vCPU-hours and 7 s of an H100.", "These runs were for 3 cuts of its faces together."]}}